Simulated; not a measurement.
{"formula": "ErSCl", "space_group": "Pmmn", "property": "orbital make-up of the electronic states", "method": {"name": "r²SCAN+rVV10, with Löwdin's projections of the states", "program": "our DFT code", "known_error": "In our tests on 61 crystals, our DFT code and VASP agreed within 0.05 eV on a centre and 1 point on a share nine times in ten, but another choice of orbitals often changes a share by 10 to 60% of itself, and typically moves a centre by 0.1 eV, or by 0.3 for an early metal's d and 0.7 for a metal's p."}, "notes": ["Our DFT code projects the states on free atoms' orbitals, made orthogonal by Löwdin's method, and our own script averages over energy, so counts and shares are approximate.", "A shell's centre is the mean energy of the middle 80% of its filled states, over all its element's atoms, and its marks are the means around their 10% and 90% points. Its count includes its share of the bonds, so a formally empty shell has one too.", "Energies are from the valence-band top, and states are counted down to −17 eV. A shell may have gaps between its marks, so its centre is a mean and needn't be a level. Weight in a distant band can pull a mark far out, and the centre too.", "The shares of the highest filled and the lowest empty state are means over any states that are degenerate with them. Those within 0.3 eV can differ, since a flatter band nearby can outweigh that state.", "The rest of the states lies in shells that aren't named, such as most elements' outer s, or in no orbital, as between the atoms. Most metals' empty p shells aren't projected on, so their neighbours' counts and shares take in part of that weight.", "The d shell of Er is wide enough to take in part of the neighbours' states, so its weight in the filled states can be too high.", "The remaining notes are on the crystal's structure and ground state.", "Er is calculated as trivalent, with its 4f electrons held in the core, so their moment and levels are left out. Its PAW file is pslibrary's, regenerated with an added f projector that was set by agreement with VASP.", "The gap in r²SCAN+rVV10 is usually too narrow, but the 4f levels that are left out, above all Pr's and Tb's, can really lie inside a wide gap, and make the real one narrower still."], "values": {"filled_shells": {"Er 5d": {"electrons_per_atom": 1.7, "centre_eV": null, "lower_mark_eV": null, "upper_mark_eV": -1.0}, "S 3p": {"electrons_per_atom": 4.7, "centre_eV": -1.49, "lower_mark_eV": -3.1, "upper_mark_eV": -0.5}, "Cl 3p": {"electrons_per_atom": 5.4, "centre_eV": -2.56, "lower_mark_eV": -3.4, "upper_mark_eV": -1.3}}, "shares_within_0.3_eV_of_the_valence_band_top_percent": {"S 3p": 86, "Cl 3p": 7, "Er 5d": 5, "the rest": 2}, "shares_within_0.3_eV_of_the_conduction_band_bottom_percent": {"Er 5d": 78, "S 3p": 8, "Cl 3p": 5, "the rest": 9}, "shares_of_the_highest_filled_state_percent": {"S 3p": 96, "Cl 3p": 2, "the rest": 2}, "shares_of_the_lowest_empty_state_percent": {"Er 5d": 75, "S 3p": 7, "Cl 3p": 2, "the rest": 15}}, "structure": {"origin_choice": 2, "cell": {"a": 3.926, "b": 5.295, "c": 7.424}, "sites": [["Er", "2a", 0.25, 0.25, 0.153], ["S", "2b", 0.25, 0.75, 0.099], ["Cl", "2b", 0.25, 0.75, 0.6121]], "relaxed_in": "r²SCAN+rVV10", "starting_structure": "a calculated one from the Materials Project"}, "ground_state": {"method": "r²SCAN+rVV10", "program": "our DFT code", "energy_above_hull_meV_per_atom": 0, "magnetic_order_without_4f_moments": "none"}, "notes_on_the_results": {"notes": ["Part of Er 5d lies far down, among the s bands, which pull its lower mark down to −12.2 eV, and can pull its centre too, which comes out at −3.48 eV, so neither is given as a value."]}, "run_times": {"this_property": ["Our DFT code, r²SCAN+rVV10 single point with density of states (6 atoms, 140 k-points, 1,232-point k-mesh for the density of states): 10 s on 16 vCPUs (AMD EPYC)."]}}